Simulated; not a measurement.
{"formula": "Ca6Au5Ga", "space_group": "Immm", "property": "plasma frequency and Fermi velocity", "method": {"name": "r²SCAN", "program": "The DFT code and BoltzTraP2 26.3.1", "known_error": "In our tests on 28 metals, its plasma frequencies missed the measured ones by 13% in the median and were mostly too high, most of all in the magnets Fe and FeSn, at 1.7 and 2.6 times the measured."}, "notes": ["BoltzTraP2 interpolated the bands from 13394 irreducible k-points. The sums over the Fermi surface are at 300 K, without spin–orbit coupling. The plasma frequency is Drude's, unscreened. All electrons are taken to have one mean free path λ, which isn't calculated. Correlations that make electrons heavier are left out."], "structure": {"cell": {"a": 5.095, "b": 7.231, "c": 15.357}, "sites": [["Ca", "4g", 0, 0.2482, 0], ["Ca", "8l", 0, 0.2503, 0.3321], ["Au", "2b", 0, 0.5, 0.5], ["Au", "4i", 0, 0, 0.1667], ["Au", "4j", 0.5, 0, 0.3376], ["Ga", "2c", 0.5, 0.5, 0]], "relaxed_in": "r²SCAN", "starting_structure": "a calculated one from the Alexandria database"}, "values": {"plasma_frequency_eV": 5.35, "rms_fermi_velocity_1e5_m_per_s": 7.02, "resistivity_times_mean_free_path_1e-16_ohm_m2": 12.9, "lowest_plasma_frequency_eV": 4.62, "highest_plasma_frequency_eV": 6.08, "resistivity_times_mean_free_path_along_best_axis_1e-16_ohm_m2": 10.1, "resistivity_times_mean_free_path_along_worst_axis_1e-16_ohm_m2": 17.3}, "ground_state": {"method": "r²SCAN", "program": "dft", "energy_above_hull_meV_per_atom": 46, "magnetic_order": "none"}, "notes_on_the_results": {"notes": ["The plasma frequency is 6.08 eV along b, 5.25 along a and 4.62 along c, with a root mean square of 5.35. On their own k-mesh, these sums have 0.52 states per eV and atom at the Fermi level.", "The resistivity times λ is 10.1 × 10⁻¹⁶ Ω m² along b, 13.2 along a and 17.3 along c, with a harmonic mean of 12.9.", "The remaining notes are on the crystal's structure and ground state.", "The crystal's relaxation began in space group C2/m with 12 atoms in the primitive cell, and ended within 0.03 Å of the higher symmetry of space group Immm."]}, "run_times": {"this_property": ["r²SCAN single point with band energies, 28 runs (12 atoms, 160 k-points): from 13 s (bands at 70 k-points) to 51 s (bands at 1,030 k-points) on 16 vCPUs (AMD EPYC), summing to 19 min.", "BoltzTraP2, band interpolation and Boltzmann transport, 4 runs (12 atoms, 8 bands): from 3 s (70 irreducible k-points) to 15 s (1,586 irreducible k-points) on 4 vCPUs (Intel Xeon), summing to 32 s.", "BoltzTraP2, band interpolation and Boltzmann transport, 2 runs (12 atoms, 8 bands): 94 s (4,514 irreducible k-points) and 9.2 min (13,394 irreducible k-points) on 32 vCPUs.", "Together these used 11 vCPU-hours."]}}